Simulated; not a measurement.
{"formula": "Zr2TiZn5", "space_group": "I4/mmm", "property": "optical response and colour of a metal", "method": {"name": "r²SCAN", "program": "dft", "known_error": "In our tests on 21 metals, its reflectance near 633 nm missed the measured one by 4 percentage points in the median, but by 19 to 28 in copper, TiN and AuAl₂, and in an earlier test by 38 in VN."}, "notes": ["The spectrum is that of independent particles, without local fields or spin–orbit coupling. The free electrons' damping isn't calculated, but taken as 0.1 eV. The transitions between bands are smeared by 0.1 eV, and their lifetimes, which would smooth peaks and dips, are left out.", "A reflectance is a flat surface's at normal incidence, and the colour is that of its mirror reflection in daylight. They and ε are means over polarisations. The film is free-standing and has that mean ε, and the sunlight is AM1.5G. The sphere is far smaller than the wavelength, and a value for a range is a mean over photon energy.", "The lowest plasmon is taken as the first energy at which ε₁ rises through zero with an ε₂ under 2, or under 5 if that zero is sharp. The strongest peak of energy loss can lie far higher. Over 8 eV ε₁ often grazes zero, so the plasmon can be many eV wide, and another zero could have counted. Its energy hasn't been tested against measurement."], "values": {"unscreened_plasma_energy_of_free_electrons_eV": 3.21, "least_unscreened_plasma_energy_over_polarisations_eV": 1.97, "polarisation_of_plasmon_and_onset": "across c", "lowest_plasmon_eV": 15.09, "interband_onset_eV": null, "reflectance_percent": {"450 nm": 51, "550 nm": 52, "633 nm": 56, "650 nm": 57}, "permittivity_at_633_nm": {"ε1": -1.3, "ε2": 22}, "interband_ε2": {"0.5 eV": 57, "0.75 eV": 41, "1 eV": 29, "1.25 eV": 28, "1.5 eV": 25, "2 eV": 21, "3 eV": 14, "5 eV": 8.8}, "plasmonic_quality_−ε1/ε2_at_633_nm": 0.06, "colour_CIELAB": {"L*": 77, "a*": 2, "b*": 2, "C*": 3}, "sunlight_absorbed_by_an_opaque_piece_percent": 44, "daylight_through_a_10_nm_film_percent": 23, "width_of_hyperbolic_range_eV": 0.0, "absorption_of_a_small_sphere_in_water_um2_per_um3": {"400 to 700 nm": 14, "700 to 1350 nm": 4.9}, "mean_interband_ε2_from_800_to_2500_nm": 34}, "structure": {"cell": {"a": 4.412, "c": 13.395}, "sites": [["Zr", "4e", 0, 0, 0.2552], ["Ti", "2a", 0, 0, 0], ["Zn", "2b", 0, 0, 0.5], ["Zn", "8g", 0, 0.5, 0.1103]], "relaxed_in": "r²SCAN", "starting_structure": "a calculated one from the Alexandria database"}, "ground_state": {"method": "r²SCAN", "program": "dft", "energy_above_hull_meV_per_atom": 97, "magnetic_order": "none"}, "notes_on_the_results": {"notes": ["The free electrons' plasma energy is 3.21 eV (3.7 across c and 2.0 along c). The plasmon is given for light polarised across c, where the crystal conducts best. That polarisation's ε₁ first rises through zero at 1.34 eV, but with an ε₂ of 22 that is too damped to count as a plasmon. The lowest zero that is sharp, or has little loss, is the plasmon at 15.09 eV.", "Up to 8 eV, the mean ε₂ of the transitions between bands has a local peak of 10 at 6.0 eV. For light polarised across c, the ε₂ of the transitions between bands is already over 1 at 0.3 eV, the lowest energy that is looked at, so no onset is given. A clear window, in which it stays under 1 just above the plasmon, is looked for only where the plasmon lies under 5 eV.", "At 633 nm, depending on the polarisation, it reflects 55% across c and 59% along c, a contrast of 4 points.", "The absorption of a small sphere of it in water has no strong, clear peak between 0.5 and 5 eV, but rises to 55 μm² per μm³ by 5 eV. The sphere's plasmon needs ε₁ near −3.5 and a small ε₂.", "From 3.83 eV to 5.57 eV, ε₁ is negative for one polarisation and positive for another, and that is the widest of several such stretches. But to count as hyperbolic it has to be larger in size than ε₂ in both, and no such range is 0.05 eV wide. Within that stretch it comes nearest at 5.32 eV, where ε is −2.5 + 7.6i across c and 1.7 + 8.4i along c."]}, "run_times": {"this_property": ["r²SCAN single point with independent-particle optics (8 atoms, 512 k-points, 104 bands, k·p interpolation between the k-points): 76 s on 4 vCPUs (AMD EPYC)."]}}